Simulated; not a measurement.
{"formula": "MgO", "space_group": "Fm-3m", "property": "relaxed structure and ground state", "method": {"name": "SCAN", "program": "VASP 6.6.1", "in_general": "The crystal is relaxed with density functional theory in VASP, a plane-wave PAW code, using SCAN, a meta-GGA functional, with spin. DFT starts from a learned potential's guess (PET-MAD or PET-OMat) where that lies near the starting structure, and from the starting structure too where the guess goes far. A few collinear magnetic orders are tried wherever a moment survives, and the relaxation keeps the starting symmetry unless such an order lowers it. All this is at 0 K, for perfectly ordered crystals, without zero-point energy, spin–orbit coupling, a Hubbard U or long-range dispersion forces. VASP gives the energies, forces and stresses, and our own optimiser moves the atoms and the cell, with the stress corrected for the finite cutoff."}, "structure": {"cell": {"a": 4.185}, "sites": [["Mg", "4a", 0, 0, 0], ["O", "4b", 0.5, 0.5, 0.5]], "relaxed_in": "SCAN", "starting_structure": "a measured one from the Crystallography Open Database", "before_relaxation": {"space_group": "Fm-3m", "cell": {"a": 4.212}, "sites": [["Mg", "4a", 0, 0, 0], ["O", "4b", 0.5, 0.5, 0.5]]}}, "values": {"volume_Å3_per_atom": 9.16, "density_g_per_cm3": 3.65, "formation_energy_eV_per_atom": -3.031, "band_gap_eV": 5.76, "least_direct_gap_eV": 5.76, "magnetic_order": "none"}, "measured": ["Measured at 298 K: a = 4.212 Å (Fiquet et al., Physics and Chemistry of Minerals, 1999; COD 9006768). The relaxed volume is 1.9% smaller."], "notes_on_the_results": {"notes": ["Relaxed MgO: space group Fm-3m, 2 atoms in the primitive cell, 9.16 Å³ per atom, 3.65 g/cm³", "Neighbours: Mg has 6 O at 2.09 Å [MgO₆ octahedron]. O has 6 Mg at 2.09 Å. The shortest Mg–Mg distance is 2.96 Å.", "Formation energy: −3.031 eV per atom, from hcp Mg (space group P6_3/mmc) and O₂ molecules.", "Magnetism: no moments survive from a start with parallel spins.", "Band gap (SCAN): 5.76 eV, direct, at Γ."]}, "run_times": {"this_calculation": ["VASP, SCAN single point, 2 runs (2 atoms): 18 s (10×10×10 k-mesh) and 26 s (6×6×6 k-mesh, spin-polarised, light settings) on 4 vCPUs (AMD EPYC).", "The learned potential PET-OMat, finite-difference Hessian to precondition DFT's relaxation (2 atoms): 10 s on 4 vCPUs (AMD EPYC).", "VASP, SCAN relaxation (2 atoms, 6×6×6 k-mesh, 3 steps): 38 s on 4 vCPUs (AMD EPYC).", "VASP, SCAN single point with band energies (2 atoms, 8×8×8 k-mesh, bands at 110 k-points): 48 s on 4 vCPUs (AMD EPYC).", "Together these used 9.3 vCPU-minutes."]}}